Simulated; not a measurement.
{"film": "amorphous In–Si oxide (In:Si = 5:1)", "atoms_in_a_cell": {"In": 50, "Si": 10, "O": 95}, "method": "Plane-wave PAW calculations in our DFT code, on periodic amorphous cells of 52 to 72 metal atoms, which a learned potential quenched and r²SCAN relaxed. The other methods are single points there, and the nuclei are at rest. DD-PBE0 has 1/ε∞ of exact exchange, and HISS is a double range-separated hybrid. DD-RSH-CAM has Thomas and Fermi's range here, counting any filled outer d shells, which isn't fitted to ε(q) as the published method's is. In the gaps that share is 0.274 and that range 1.26 Å⁻¹, while for ε∞ DD-PBE0's share is 1.11 over r²SCAN's ε∞ of the cell. The structures are from the one k-point (¼, ¼, ¼), and the levels and masses from a 2×2×2 mesh that includes Γ. Permittivities are by perturbation theory, with the field on a shifted 2×2×2 mesh in r²SCAN, and at that one k-point in DD-PBE0, which lowered a hybrid's ε∞ by 1% in a cell of InGaZnO₄. The middle of the smooth cutoff is at 540 eV, or 510 in the hybrids and 570 in TASK, and the ageing's trials were at 330.", "film's_making": "The film is modelled by 6 cubic and periodic cells of 155 atoms, with no surface and no hydrogen of their own. They're fully oxidised (In at +3, Si at +4), so no cation dopes them, and they have no carriers. A learned potential cooled each from a melt, at 30 K/ps from 1,900 to 700 K, at no pressure. Its cations began mixed at random, and cells so small can't show whether they would separate. r²SCAN relaxed the cells to zero pressure, though a cube keeps a shear stress, mostly of 1 to 2 GPa, and aged them: it put a vacancy (neutral, and +2) or a proton at each O, or a hydride beside each metal atom, relaxed, undid that and relaxed again, and kept forms that were over 0.04 eV lower with no O–O or metal–metal bond. A wider search can still find lower ones. A sputtered or ALD film isn't made so, and its structure may differ.", "definitions": "The gap is from the highest filled level to the lowest empty one. The former is a localised tail state, so it isn't a Tauc gap. An edge's zero is the electrostatic potential within 0.5 Å of the O nuclei, less the free atom's, as a mean. It depends on the PAW datasets, so only changes between films in one method mean anything. Those aren't band offsets, since the zero moves with O's neighbours, as a core level does. The mass is the mean of three at the conduction band's minimum, with no carriers. The ions' part is harmonic and at fixed strain, and one soft mode can raise it greatly, so a film's is its cells' median. A metal atom is bonded to each O within 2.65 Å for In and 2.15 Å for Si. The number of atoms that a state is spread over is the inverse of the sum of their shares' squares. Bragg strength is the mean of the three largest |⟨exp(ik·r)⟩|², and crystal-like atoms are counted by Steinhardt's q₆, each for the more ordered of the cations and the anions. A cell that passed 0.35 or 25% was dropped.", "known_errors": "The following tests are of the same methods in amorphous In–Ga–Zn oxides, and not in this film. In one cell of InGaZnO₄, Γ alone gave gaps within 0.05 eV (1.1%) of this mesh's in r²SCAN, TASK, HSE06, PBE0, DD-RSH-CAM and G₀W₀, and finer meshes raised r²SCAN's ε∞ by 0.4%. G₀W₀'s gap there, at Γ, was 21% wider from HSE06 than from r²SCAN. Before any ageing, eight cells of InGaZnO₄ that were three times as large had mean gaps at Γ 11 ± 4% narrower in r²SCAN and 7 ± 2% in HSE06 than eight of 168 atoms (with standard errors). So the gap isn't converged in size, probably since a larger cell holds a deeper tail state. In r²SCAN those cells were 1.3 ± 0.8% denser, and their mean bonds 0.1 to 0.2% longer. For ten cells drawn at random across the films, r²SCAN in VASP (at 600 eV, with its own PAW datasets) gave gaps at Γ 1.2 to 2.7% narrower than our DFT code's, and pressures of 0.8 to 1.1 GPa, which our DFT code's stiffnesses turn into 0.8 to 1.2% more volume. With harder datasets, at 750 eV and Γ alone, one of them had −0.6 GPa.", "lab_check": "Measured amorphous oxides with Sn, Si or Mg were compared with the nearest of our films, or with a mean of two. Films with W, Al, Hf or any other added cation weren't checked, nor were any masses, edges or permittivities. Four densities, of In–Si and In–Sn oxides, were 7.2% off in r²SCAN (root mean square), and their changes by 60% of the measured ones, which misses our bars of 5 and 50%. In–Si's three were 5 to 9% too high and In–Sn's 4% too low, but they were measured in different ways. With no bar set, ours were 16 and 21% denser than an ALD Sn–Zn oxide and SnO₂ from solution. The peaks of nine In–O, Sn–O and Zn–O bond lengths were 0.8% off (root mean square), within our bar of 2%. Against six measured gaps of oxides with Sn or Mg, HSE06's were 17 to 45% too narrow (31% on average), which misses our bar of 15%, r²SCAN's 63% and TASK's 36%, while DD-RSH-CAM's were on average 18% too wide. HISS's and DD-PBE0's were 12 and 15% off, either way (root mean squares). No method gave the changes from film to film better than guessing none, though the papers' ways of reading a gap differ by about as much as their films do. A measured gap is an extrapolated onset, which leaves out the tail states that set these.", "cell": 5, "structure_in_r²SCAN": {"cube's_side_Å": 12.6906, "positions_Å": ["In 2.625 5.265 10.864", "In 0.292 9.940 11.449", "In 5.763 4.827 6.343", "In 3.174 0.636 9.034", "In 10.248 2.189 11.681", "In 3.272 5.271 3.648", "In 0.161 2.803 9.852", "In 1.253 2.372 3.770", "In 7.839 3.803 9.509", "In 12.366 12.459 1.356", "In 7.747 3.781 0.366", "In 3.032 8.260 10.915", "In 7.756 7.720 6.332", "In 1.836 2.894 0.814", "In 7.359 0.795 11.859", "In 9.168 4.481 6.063", "In 0.865 7.901 8.426", "In 3.391 11.486 3.770", "In 12.233 6.220 11.298", "In 0.658 2.151 6.856", "In 11.123 4.983 8.363", "In 7.605 8.017 0.937", "In 10.216 1.627 8.126", "In 9.133 11.799 5.129", "In 4.247 1.350 5.834", "In 8.455 11.712 9.415", "In 12.495 5.367 4.995", "In 11.929 11.561 8.338", "In 10.345 8.472 9.443", "In 2.244 4.928 7.293", "In 9.713 11.138 12.329", "In 10.793 2.247 4.623", "In 6.884 8.500 9.659", "In 10.877 8.866 6.266", "In 0.150 11.756 5.121", "In 11.232 4.576 1.894", "In 1.206 6.374 1.398", "In 4.260 7.725 7.905", "In 6.505 11.049 3.198", "In 3.340 11.972 0.231", "In 5.150 11.103 10.088", "In 4.333 1.644 2.599", "In 1.807 7.947 5.244", "In 7.405 2.740 3.672", "In 10.686 8.205 0.510", "In 2.731 10.737 6.841", "In 4.394 2.057 11.652", "In 6.720 6.050 3.405", "In 5.889 11.197 6.830", "In 12.458 9.392 3.129", "Si 0.554 0.313 11.162", "Si 9.235 0.293 2.415", "Si 8.908 6.177 11.229", "Si 9.866 7.325 3.485", "Si 2.506 9.338 1.250", "Si 4.924 8.639 4.817", "Si 4.382 6.953 0.861", "Si 4.599 3.437 8.588", "Si 7.447 1.655 6.828", "Si 6.459 10.368 0.060", "O 1.243 8.526 1.903", "O 7.497 11.621 0.083", "O 4.696 2.101 9.511", "O 6.394 7.419 7.942", "O 2.892 3.335 2.738", "O 7.212 3.127 6.138", "O 4.022 11.515 8.365", "O 9.028 6.756 0.052", "O 4.701 8.953 9.745", "O 1.540 6.837 11.970", "O 7.267 10.878 5.282", "O 6.683 12.528 10.174", "O 6.119 0.718 6.920", "O 10.708 8.461 2.643", "O 9.490 7.949 4.939", "O 8.163 1.461 2.134", "O 5.578 1.941 4.185", "O 9.935 3.518 0.630", "O 6.853 9.129 11.742", "O 11.919 6.772 9.138", "O 12.685 1.176 5.103", "O 1.364 6.194 3.720", "O 4.033 5.946 6.817", "O 2.875 0.926 4.103", "O 10.734 2.976 9.720", "O 10.789 5.981 3.492", "O 2.563 1.321 7.214", "O 4.847 9.906 3.823", "O 3.691 7.630 4.465", "O 4.187 11.896 5.739", "O 10.223 0.053 1.128", "O 9.386 0.244 11.179", "O 12.575 11.763 10.346", "O 6.112 2.213 0.101", "O 7.544 5.746 5.568", "O 4.453 3.190 6.965", "O 9.252 8.532 7.562", "O 7.111 4.277 2.251", "O 2.393 8.715 7.192", "O 1.003 6.479 6.607", "O 1.512 3.753 5.554", "O 12.215 1.447 11.724", "O 6.860 10.427 8.609", "O 5.170 4.952 4.289", "O 10.296 5.477 10.812", "O 9.949 12.229 8.078", "O 2.264 9.701 12.367", "O 10.764 2.905 6.596", "O 8.616 0.962 5.926", "O 10.235 0.523 3.701", "O 11.806 6.462 0.765", "O 8.097 1.919 8.333", "O 1.463 9.273 9.901", "O 5.899 6.805 1.449", "O 3.347 5.951 1.633", "O 4.977 10.806 12.252", "O 0.412 3.936 8.083", "O 0.619 1.526 1.911", "O 4.253 6.778 11.937", "O 1.233 12.301 12.456", "O 11.564 8.333 11.285", "O 10.921 10.900 5.612", "O 8.441 7.088 2.716", "O 7.638 5.148 11.268", "O 8.611 7.394 10.164", "O 9.225 3.541 4.181", "O 4.942 12.283 2.459", "O 3.137 3.634 12.031", "O 3.838 8.449 1.281", "O 5.962 4.311 8.699", "O 6.353 7.882 4.650", "O 12.109 3.623 3.702", "O 3.862 0.034 10.969", "O 6.474 9.724 1.551", "O 1.572 1.250 10.283", "O 11.853 9.387 8.129", "O 8.228 2.652 11.256", "O 11.768 10.560 0.351", "O 10.940 5.660 6.342", "O 0.634 4.482 10.899", "O 9.598 10.248 10.341", "O 12.556 11.394 3.104", "O 3.393 1.317 0.754", "O 3.207 4.151 9.056", "O 1.894 10.364 4.811", "O 9.040 4.778 8.164", "O 2.617 10.822 1.886", "O 12.283 1.114 8.351", "O 8.495 11.634 2.994", "O 0.553 4.405 1.256", "O 12.485 8.438 4.960", "O 9.122 9.457 0.654", "O 0.860 11.618 7.072", "O 2.674 6.813 9.300", "O 4.839 9.241 6.361"], "greatest_shear_stress_from_being_held_cubic_GPa": 1.6}, "network_in_r²SCAN": {"percent_of_atoms_by_their_number_of_bonds": {"In": {"4": 2, "5": 50, "6": 48}, "Si": {"4": 100}, "O": {"2": 3, "3": 64, "4": 33}}, "bonds'_quartiles_Å": {"In–O": [2.107, 2.155, 2.224], "Si–O": [1.626, 1.632, 1.641]}, "percent_of_linked_polyhedra_that_share": {"a corner": 75, "an edge": 25, "a face": 1}, "radius_of_a_cell's_widest_void_to_the_nuclei_Å": 2.5, "Bragg_strength": 0.17, "percent_of_crystal-like_atoms": 5, "mean_Bader_charges_e": {"In": 1.96, "Si": 3.31, "O": -1.38}}, "edge_states_in_HSE06": {"highest_filled": {"atoms_that_it_is_spread_over": 3, "percent_on": {"In": 4, "Si": 0, "O": 96}}, "lowest_empty": {"atoms_that_it_is_spread_over": 134, "percent_on": {"In": 44, "Si": 2, "O": 53}}}, "warnings_on_these_values": ["permittivities: soft_polar_mode", "DD-PBE0's ε∞: coarse_field_mesh"], "values": {"gap, in eV": {"r²SCAN": 1.48, "TASK": 2.48, "HSE06": 2.53, "HISS": 3.5, "DD-PBE0": 3.47, "DD-RSH-CAM": 4.18}, "valence edge against a reference at the O atoms, in eV": {"r²SCAN": -10.4, "TASK": -10.97, "HSE06": -11.19, "HISS": -12.24, "DD-PBE0": -11.78, "DD-RSH-CAM": -12.52}, "conduction edge against a reference at the O atoms, in eV": {"r²SCAN": -8.92, "TASK": -8.49, "HSE06": -8.66, "HISS": -8.74, "DD-PBE0": -8.31, "DD-RSH-CAM": -8.34}, "electron's effective mass, in m₀": {"r²SCAN": 0.246, "TASK": 0.296, "HSE06": 0.263}, "optical permittivity ε∞": {"r²SCAN": 4.01, "DD-PBE0": 3.63}, "ions' part of the static permittivity": {"r²SCAN": 9.4}, "density, in g/cm³": {"r²SCAN": 6.13}, "mean In–O bond, in Å": {"r²SCAN": 2.177}, "mean Si–O bond, in Å": {"r²SCAN": 1.632}, "mean number of bonds of In": {"r²SCAN": 5.46}, "mean number of bonds of Si": {"r²SCAN": 4.0}, "mean number of bonds of O": {"r²SCAN": 3.29}}, "ageing_in_r²SCAN": {"trials": 928, "distinct_lower_forms_found,_summed_over_their_rounds": 13, "lower_forms_taken": 2, "each_cell's_fall_in_energy_eV": [1.58], "like_trials_afterwards_at_random_sites": 24, "falls_of_over_0.04_eV_in_those": []}, "note_on_the_runs": "A run of the ageing, or of its test, holds up to about 50 relaxations, of which only the longest gives the steps and atoms below. A figure in a warning there is one run's.", "run_times": ["anneals by molecular dynamics, and relaxations with a learned potential, and not DFT, 3 runs (155 atoms): 42 to 335 s each on one shared H100.", "r²SCAN relaxation of the atoms and the volume, in our DFT code, 3 runs (155 atoms): 39 to 252 s each on 16 vCPUs (AMD EPYC, Intel Xeon).", "rough r²SCAN relaxations that age the cell, in our DFT code, 310 runs (154 to 156 atoms): 174 to 2,349 s each on 8 vCPUs (AMD EPYC, Intel Xeon).", "r²SCAN relaxations of the ageing's lower forms, in our DFT code, 2 runs (155 atoms): 346 to 676 s each on 16 vCPUs (AMD EPYC, Intel Xeon).", "permittivities by perturbation theory, in r²SCAN and then DD-PBE0, in our DFT code (155 atoms): 72 s on one H100.", "single points in r²SCAN, TASK, HSE06, HISS, DD-PBE0, DD-RSH-CAM, with the search for lower states, in our DFT code (155 atoms): 190 s on one H100.", "effective masses by perturbation theory, in r²SCAN, TASK and HSE06, in our DFT code (155 atoms): 21 s on one H100.", "r²SCAN relaxations that test the cell's ageing, in our DFT code (156 atoms): 3,206 s on 16 vCPUs (Intel Xeon)."]}